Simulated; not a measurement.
{"formula": "Sr2Ir2Si2B", "space_group": "C2/m", "property": "Bader charges", "method": {"name": "r²SCAN, with Bader's analysis of the density", "program": "our DFT code", "known_error": "In our tests on over 100 crystals, our DFT code's and VASP's mean charges of an element differed by 0.01 e in the median, and by about 0.3 e at most, in perchlorates, where our DFT code's match a calculation with all the electrons."}, "notes": ["A Bader charge is not an oxidation state: in a salt it's usually smaller, and in an alloy it also counts how the atoms share the space.", "Our own script averages the atoms' charges, and gives any maximum of the density on a bond between two like atoms of a non-metal or metalloid to those atoms.", "Electrons between the atoms, as in an electride, count as an atom's unless the density has a maximum there.", "The values leave out spin–orbit coupling."], "values": {"mean_charges_e": {"Sr": 1.4, "Ir": -1.8, "Si": 0.35, "B": 0.1}, "mean_basin_volumes_Å3": {"Sr": 18.8, "Ir": 27.1, "Si": 19.9, "B": 11.3}}, "structure": {"cell": {"a": 11.517, "b": 4.211, "c": 7.414, "beta": 127.37}, "sites": [["Sr", "4i", 0.4374, 0, 0.6846], ["Ir", "4i", 0.1958, 0, 0.0825], ["Si", "4i", 0.1896, 0, 0.7552], ["B", "2a", 0, 0, 0]], "relaxed_in": "r²SCAN", "starting_structure": "a calculated one from the Alexandria database"}, "ground_state": {"method": "r²SCAN", "program": "our DFT code", "energy_above_hull_meV_per_atom": 0, "magnetic_order": "none"}, "run_times": {"this_property": ["Our DFT code, r²SCAN single point with Bader charges (7 atoms, 672 k-points): 9 s on 16 vCPUs (AMD EPYC)."]}}